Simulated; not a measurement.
{"formula": "BiGaV2S6", "space_group": "P2_1/m", "property": "altermagnetism and spin splitting", "method": {"name": "r²SCAN+rVV10", "program": "dft", "known_error": "Its classing of a given order agreed with a second analysis for all 137 antiferromagnets in our tests, so it is as sure as the calculated order and structure."}, "notes": ["The values leave out spin–orbit coupling.", "The remaining notes are on the crystal's structure and ground state.", "Without spin–orbit coupling, the gap in r²SCAN+rVV10 of a compound of Pb, Bi or Po can be far wider than the real one, as it is in PbTe and Bi₂Te₃.", "r²SCAN+rVV10 can choose the wrong magnetic order, or give one to a crystal that really has none."], "caution": "The crystal's structure or ground state is in some doubt; see the notes after the results.", "values": {"is_altermagnet": false, "largest_spin_moment_within_a_sphere_μB": 1.72}, "structure": {"cell": {"a": 10.859, "b": 3.637, "c": 11.417, "beta": 114.87}, "sites": [["Bi", "2e", 0.0773, 0.25, 0.3565], ["Ga", "2e", 0.658, 0.25, 0.895], ["V", "2e", 0.2509, 0.25, 0.7668], ["V", "2e", 0.4633, 0.25, 0.3785], ["S", "2e", 0.0495, 0.25, 0.8152], ["S", "2e", 0.25, 0.25, 0.1589], ["S", "2e", 0.4513, 0.25, 0.7155], ["S", "2e", 0.6539, 0.25, 0.5696], ["S", "2e", 0.6451, 0.25, 0.0859], ["S", "2e", 0.8537, 0.25, 0.3943]], "relaxed_in": "r²SCAN+rVV10", "starting_structure": "a calculated one from the Open Quantum Materials Database"}, "ground_state": {"method": "r²SCAN+rVV10", "program": "dft", "energy_above_hull_meV_per_atom": 38, "magnetic_order": "antiferromagnetic"}, "notes_on_the_results": {"notes": ["In the calculated order, spins are parallel out to 6.02 Å, and opposed in all of the V1–V1 pairs at 6.06 Å and in all of the V1–V2 pairs at 6.37 Å. An element's sites are numbered as they come in the structure. The real crystal's pattern can be another.", "It isn't an altermagnet, since a translation takes one spin's atoms to the other's, which makes the two spins' bands the same at every k-point. None of the orders that were searched is one.", "The remaining notes are on the crystal's structure and ground state.", "The ground state's band edges weren't searched for again with spin–orbit coupling, so its gap with that may be too wide."]}}